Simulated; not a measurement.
{"material": "amorphous In₇₄Mg₂₆ oxide", "family": "amorphous oxide semiconductors", "design": {"base": "In", "second": "Mg", "second_percent": 26, "third": null, "third_percent": 0, "fourth": null, "fourth_percent": 0}, "nominal_atomic_percent": {"In": 31.22, "Mg": 10.97, "O": 57.81}, "method": "One cell of this glass, which learned potentials quenched from the melt and DFT then relaxed. One cell's values scatter about the glass's. Springs kept the hot anions from pairing. So fast a quench leaves more disorder than a real glass has, and the composition may really crystallise or unmix. VASP then calculated the cells in r²SCAN+rVV10 at one k-point, without spin. A cell counts as relaxed if no force is over 0.15 eV/Å. A learned potential proposes how the ions follow a strain or a field, and directions in which it slides are pinned. That can leave one cell's modulus a fifth too high. The moduli are Voigt's averages, an upper bound. Neighbours are counted within 1.32 times the cation's usual distance to its three nearest anions, and their means are over the cations. The mean bond length averages each kind of bond's median. The formation energy is from the elements' crystals and molecules, whose runs had their own cutoff and k-meshes, with no correction. The electrons' responses are plain r²SCAN's. ε∞ is from our DFT code, by perturbation theory on a 3×3×3 mesh, with the cells as VASP had relaxed them. The ions' part of κ is VASP's, with Born charges from a finite field at one k-point. The spectrum is VASP's, of independent electrons on a 3×3×3 mesh, with the empty bands raised by HSE06's shift. Tauc's line is fitted where α is 30,000 to 200,000 per cm, and no gap is given where it ends well below the cells' lowest transitions. The index is at 633 nm, from our DFT code's ε∞, with that spectrum's dispersion.", "check_against_measurements": {"summary": "Against measurements on dense films and bulk glasses of oxides and oxynitrides, this method's mean error, and its root-mean-square error in a change, were: density 1% low and 5% (45 cases); Young's modulus 18% low and 21% (29 cases); index 1% high and 3% (34 cases); dielectric constant κ 3% low and 37% (76 cases); Tauc gap 13% low and 23% (31 cases, and 1 with no value). Over amorphous materials of all sorts, they were 1% high and 2% for 50 bond lengths, and 1% high and 13% for 53 coordination numbers. No formation energy or thermal conductivity was compared. Those cases had ε∞ from VASP's finite field at one k-point, so the index and κ with our DFT code's ε∞ haven't been compared with measurements.", "properties": {"density": {"bar": "met", "least_change_taken_as_resolved": "12%"}, "Young's modulus": {"bar": "missed, with an error in a change of 21% (23% among films), against a bar of 11% and 64% for predicting no change", "least_change_taken_as_resolved": "26%"}, "refractive index": {"bar": "missed, with an error in a change of 4.1% among films, against a bar of 3.5% and 19% for predicting no change", "least_change_taken_as_resolved": "7%"}, "dielectric constant κ": {"bar": "missed, with an error in a change of 37% (45% among films), against a bar of 15% and 90% for predicting no change", "least_change_taken_as_resolved": "57%"}, "mean bond length": {"bar": "missed, with an error in a change of 2.7% among films, against a bar of 2% and 22% for predicting no change", "least_change_taken_as_resolved": "4%"}, "mean coordination number": {"bar": "missed, with an error in a change of 13% (15% among films), against a bar of 10% and 69% for predicting no change", "least_change_taken_as_resolved": "17%"}}}, "atoms_in_the_cell": {"In": 32, "Mg": 11, "O": 59}, "density_g_per_cm3": 6.097, "youngs_modulus_gpa": 99.87, "mean_coordination": 5.442, "mean_bond_length_angstrom": 2.138, "formation_energy_ev_per_atom": -1.984, "static_dielectric_constant": 13.861, "refractive_index": 2.114, "bulk_modulus_gpa": 97.289, "shear_modulus_gpa": 37.576, "electronic_dielectric_constant": 4.211, "hse06_gap_between_levels_at_gamma_ev": 2.418, "failures": [], "structure_from_the_learned_potential": {"cubic_cell_side_angstrom": 11.027, "positions_angstrom": {"In": [[10.199, 8.237, 2.629], [8.405, 0.342, 2.285], [10.109, 5.64, 5.787], [0.376, 4.356, 9.038], [6.042, 10.715, 10.927], [2.716, 8.958, 2.759], [10.254, 9.4, 7.818], [1.042, 8.065, 5.25], [8.737, 1.09, 10.167], [8.157, 4.146, 10.837], [6.821, 2.559, 4.815], [6.499, 9.076, 2.812], [3.442, 3.669, 9.143], [10.742, 2.287, 4.498], [5.553, 10.752, 5.357], [6.941, 9.158, 8.074], [10.75, 4.842, 2.374], [2.59, 3.056, 3.142], [0.603, 1.325, 8.184], [8.048, 8.04, 10.892], [1.777, 7.214, 8.502], [5.101, 3.388, 0.89], [0.334, 10.183, 10.859], [2.9, 5.745, 5.998], [6.25, 1.914, 8.095], [4.954, 6.641, 9.271], [3.104, 2.324, 6.156], [4.502, 6.296, 3.263], [6.686, 5.461, 6.155], [3.147, 9.957, 8.097], [2.725, 5.829, 0.593], [3.143, 0.757, 0.158]], "Mg": [[1.77, 10.779, 5.128], [4.842, 8.012, 6.165], [8.358, 8.337, 5.175], [7.517, 5.522, 2.648], [8.998, 3.031, 7.678], [0.212, 2.45, 0.368], [4.574, 0.513, 2.99], [9.085, 6.441, 8.413], [10.395, 6.443, 0.187], [3.841, 8.84, 0.193], [8.818, 0.368, 5.773]], "O": [[10.311, 2.571, 9.35], [5.106, 9.837, 7.185], [2.695, 4.007, 4.977], [10.183, 8.491, 0.507], [0.898, 6.312, 1.5], [4.082, 10.37, 9.918], [8.664, 9.451, 3.442], [4.874, 6.147, 5.346], [3.143, 7.382, 10.104], [1.883, 4.121, 10.553], [2.688, 7.151, 4.256], [3.561, 10.268, 4.231], [2.319, 0.51, 7.031], [10.122, 1.702, 6.554], [4.815, 10.074, 1.556], [7.557, 9.653, 1.013], [1.652, 1.585, 4.547], [8.858, 1.487, 4.047], [3.687, 7.476, 1.674], [0.847, 9.344, 3.503], [6.019, 7.11, 7.582], [4.636, 4.981, 10.486], [1.345, 1.115, 10.309], [0.68, 2.944, 2.327], [7.733, 2.817, 9.299], [7.249, 1.294, 0.706], [3.753, 4.62, 2.167], [10.173, 10.977, 9.126], [10.17, 7.371, 4.572], [0.927, 6.388, 6.57], [9.215, 6.337, 2.017], [10.137, 4.198, 0.404], [6.471, 0.199, 3.426], [6.998, 0.989, 6.277], [6.95, 4.523, 4.22], [4.569, 2.146, 10.3], [8.368, 6.094, 10.215], [1.721, 3.139, 7.838], [4.545, 2.857, 7.558], [7.036, 0.107, 9.093], [4.74, 1.751, 4.758], [10.265, 4.276, 4.31], [6.333, 7.027, 2.594], [0.055, 6.413, 9.368], [6.053, 8.38, 10.079], [3.772, 1.866, 1.872], [9.832, 4.742, 7.657], [0.339, 9.814, 6.134], [8.381, 6.668, 6.415], [10.035, 0.714, 0.846], [2.935, 8.197, 6.913], [8.496, 9.671, 6.61], [3.297, 5.597, 8.064], [6.258, 8.749, 4.929], [1.166, 9.242, 8.94], [8.77, 8.349, 8.892], [6.907, 4.164, 1.388], [7.255, 3.537, 6.759], [2.167, 9.946, 0.898]]}}, "structure_relaxed_by_dft": {"cubic_cell_side_angstrom": 10.999, "positions_angstrom": {"In": [[10.179, 8.248, 2.631], [8.372, 0.37, 2.277], [10.082, 5.624, 5.78], [0.357, 4.348, 9.039], [6.018, 10.694, 10.884], [2.709, 8.906, 2.75], [10.219, 9.352, 7.807], [1.05, 8.043, 5.25], [8.711, 1.083, 10.137], [8.178, 4.123, 10.8], [6.782, 2.561, 4.791], [6.48, 9.066, 2.801], [3.428, 3.645, 9.112], [10.709, 2.292, 4.47], [5.513, 10.733, 5.344], [6.925, 9.133, 8.045], [10.756, 4.853, 2.377], [2.613, 3.04, 3.131], [0.585, 1.316, 8.155], [8.011, 8.004, 10.894], [1.778, 7.186, 8.496], [5.147, 3.327, 0.869], [0.331, 10.148, 10.828], [2.893, 5.728, 5.991], [6.203, 1.898, 8.092], [4.965, 6.599, 9.26], [3.055, 2.324, 6.133], [4.54, 6.259, 3.258], [6.668, 5.456, 6.15], [3.122, 9.928, 8.069], [2.748, 5.793, 0.606], [3.127, 0.731, 0.146]], "Mg": [[1.748, 10.745, 5.09], [4.824, 7.995, 6.147], [8.336, 8.323, 5.157], [7.534, 5.503, 2.636], [8.957, 3.023, 7.648], [0.22, 2.444, 0.38], [4.553, 0.513, 2.973], [9.034, 6.429, 8.393], [10.399, 6.452, 0.197], [3.86, 8.793, 0.186], [8.77, 0.372, 5.745]], "O": [[10.261, 2.562, 9.341], [5.079, 9.812, 7.17], [2.626, 4.01, 4.959], [10.154, 8.48, 0.512], [0.935, 6.325, 1.518], [4.071, 10.326, 9.884], [8.647, 9.459, 3.445], [4.858, 6.135, 5.338], [3.149, 7.338, 10.085], [1.891, 4.105, 10.535], [2.686, 7.138, 4.236], [3.557, 10.235, 4.229], [2.299, 0.511, 7.012], [10.083, 1.703, 6.528], [4.8, 10.045, 1.555], [7.544, 9.654, 1.004], [1.643, 1.58, 4.528], [8.814, 1.511, 4.033], [3.72, 7.439, 1.673], [0.853, 9.351, 3.513], [6.008, 7.097, 7.566], [4.658, 4.926, 10.456], [1.333, 1.106, 10.278], [0.689, 2.942, 2.329], [7.693, 2.809, 9.266], [7.196, 1.316, 0.698], [3.798, 4.581, 2.166], [10.139, 10.938, 9.097], [10.153, 7.352, 4.554], [0.915, 6.369, 6.571], [9.214, 6.337, 1.996], [10.158, 4.222, 0.392], [6.449, 0.222, 3.419], [6.954, 0.99, 6.264], [6.895, 4.536, 4.202], [4.586, 2.097, 10.236], [8.313, 6.074, 10.184], [1.691, 3.138, 7.811], [4.512, 2.838, 7.516], [7.025, 0.096, 9.059], [4.687, 1.781, 4.707], [10.214, 4.273, 4.29], [6.36, 7.017, 2.564], [0.045, 6.407, 9.348], [6.022, 8.355, 10.076], [3.766, 1.852, 1.835], [9.785, 4.735, 7.65], [0.349, 9.781, 6.145], [8.362, 6.673, 6.4], [10.0, 0.722, 0.854], [2.924, 8.157, 6.893], [8.472, 9.65, 6.59], [3.299, 5.569, 8.05], [6.24, 8.728, 4.913], [1.167, 9.213, 8.93], [8.739, 8.328, 8.891], [6.936, 4.126, 1.395], [7.223, 3.535, 6.735], [2.159, 9.896, 0.897]]}}, "run_times": ["melt and quench on the learned potential PET-MAD-S 1.6, 2 runs (97 atoms): 2,292 to 3,904 s each on 16 vCPUs (AMD EPYC, Intel Xeon).", "r²SCAN response to a field in our DFT code, 4 runs (97 to 102 atoms): 27 to 29 s each on one H100."]}